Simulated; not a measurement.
{"formula": "C18H18N6O12", "space_group": "P-1", "property": "Bader charges", "method": {"name": "r²SCAN+rVV10, with Bader's analysis of the density", "program": "our DFT code", "known_error": "In our tests on over 100 crystals, our DFT code's and VASP's mean charges of an element differed by 0.01 e in the median, and by about 0.3 e at most, in perchlorates, where our DFT code's match a calculation with all the electrons."}, "notes": ["Sites are numbered by element in the order of the structure's list, and are given only where an element's atoms differ by 0.05 e or more.", "A Bader charge is not an oxidation state: in a salt it's usually smaller, and in an alloy it also counts how the atoms share the space.", "Our own script averages the atoms' charges, and gives any maximum of the density on a bond between two like atoms of a non-metal or metalloid to those atoms.", "The remaining notes are on the crystal's structure and ground state.", "In a crystal of molecules, the gap in r²SCAN+rVV10 was typically 35 to 45% narrower than by G₀W₀ in our tests."], "structure": {"cell": {"a": 6.637, "b": 8.899, "c": 10.521, "alpha": 65.96, "beta": 85.87, "gamma": 68.21}, "sites": [["C", "2i", 0.0022, 0.2219, 0.0436], ["C", "2i", 0.0543, 0.4086, 0.8145], ["C", "2i", 0.0569, 0.1365, 0.2], ["C", "2i", 0.0988, 0.6177, 0.2477], ["C", "2i", 0.1071, 0.3306, 0.958], ["C", "2i", 0.1536, 0.807, 0.0152], ["C", "2i", 0.2005, 0.7262, 0.1591], ["C", "2i", 0.381, 0.1329, 0.5514], ["C", "2i", 0.4404, 0.8471, 0.5443], ["H", "2i", 0.1371, 0.5588, 0.3596], ["H", "2i", 0.1562, 0.0116, 0.5911], ["H", "2i", 0.2281, 0.3532, 1.0035], ["H", "2i", 0.2111, 0.0924, 0.4172], ["H", "2i", 0.2363, 0.8913, 0.9492], ["H", "2i", 0.2558, 0.2622, 0.5332], ["H", "2i", 0.3574, 0.7751, 0.5212], ["H", "2i", 0.4449, 0.0661, 0.6611], ["H", "2i", 0.5049, 0.7773, 0.654], ["O", "2i", 0.0147, 0.9825, 0.73], ["O", "2i", 0.1121, 0.5965, 0.5993], ["O", "2i", 0.1709, 0.1913, 0.2471], ["O", "2i", 0.2933, 0.5507, 0.7832], ["O", "2i", 0.4184, 0.6692, 0.3469], ["O", "2i", 0.4392, 0.8647, 0.1446], ["N", "2i", 0.1614, 0.5266, 0.7258], ["N", "2i", 0.2777, 0.0257, 0.5233], ["N", "2i", 0.364, 0.7558, 0.2216]], "relaxed_in": "r²SCAN+rVV10", "starting_structure": "a measured one from the Crystallography Open Database"}, "values": {"mean_charges_e": {"C": 0.33, "H": 0.21, "O": -0.75, "N": -0.13}, "charges_of_unlike_sites_e": {"C1": 0.03, "C2": 0.25, "C3": 1.78, "C4": 0.06, "C5": 0.03, "C6": 0.02, "C7": 0.26, "C8": 0.29, "C9": 0.29, "H1": 0.16, "H2": 0.53, "H3": 0.14, "H4": 0.53, "H5": 0.14, "H6": 0.08, "H7": 0.12, "H8": 0.09, "H9": 0.07, "O1": -1.28, "O2": -0.49, "O3": -1.27, "O4": -0.48, "O5": -0.47, "O6": -0.48, "N1": 0.39, "N2": -1.16, "N3": 0.38}, "mean_basin_volumes_Å3": {"C": 9.0, "H": 5.1, "O": 16.4, "N": 8.0}}, "ground_state": {"method": "r²SCAN+rVV10", "program": "our DFT code", "energy_above_hull_meV_per_atom": 423, "magnetic_order": "none"}, "notes_on_the_results": {"notes": ["The basins leave out 5% of the cell, where the density is under 0.001 electrons per bohr³.", "The remaining notes are on the crystal's structure and ground state.", "Another structure of this formula, a measured one (COD 2206398) in space group Pc, made of separate C₆H₆O₄N₂ molecules, lies 275 meV per atom below the crystal."]}, "run_times": {"this_property": ["Our DFT code, r²SCAN+rVV10 single point with Bader charges (54 atoms, 90 k-points): 59 s on 16 vCPUs (Intel Xeon)."]}}